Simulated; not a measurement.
{"material": "amorphous Si₇₅C₂₅ at 2.384 g/cm³", "family": "covalent amorphous films", "design": {"base": "Si", "second": "C", "second_percent": 25, "third": null, "third_percent": 0, "fourth": null, "fourth_percent": 0, "packing": 98}, "nominal_atomic_percent": {"C": 25.0, "Si": 75.0}, "method": "One cell of this glass, which learned potentials quenched from the melt and DFT then relaxed. One cell's values scatter about the glass's. Springs hindered gas molecules from forming while it was hot, and where there is Si they also hinder any O from bonding to C or H. The density is an input. So fast a quench leaves far more dangling bonds than a real film has, and the composition may really crystallise or unmix. VASP then calculated the cells in r²SCAN+rVV10 at one k-point, without spin. A cell counts as relaxed if no force is over 0.15 eV/Å. A learned potential proposes how the ions follow a strain or a field, and directions in which it slides are pinned. That can leave one cell's modulus a fifth too high. The moduli are Voigt's averages, an upper bound. Neighbours are counted within 0.4 Å of the sum of their covalent radii but not across four-membered rings, and their means are over the atoms other than hydrogen. The mean bond length averages each kind of bond's median, and leaves out bonds to hydrogen. The formation energy is from the elements' crystals and molecules, whose runs had their own cutoff and k-meshes, with no correction. The electrons' responses are plain r²SCAN's. The spectrum is of independent electrons on a finer mesh, with the empty bands raised by HSE06's shift. The index is at 633 nm, from ε∞ in a finite field, with that spectrum's dispersion. A defect's absorption can pull a cell's index below √ε∞.", "check_against_measurements": {"summary": "Against measurements on deposited films, at their measured densities, this method's mean error, and its root-mean-square error in a change, were: Young's modulus 15% high and 31% (9 cases, and 4 with no value); index 31% high and 76% (10 cases, and 7 with no value); dielectric constant κ 4% low and 23% (13 cases, and 1 with no value). Over amorphous materials of all sorts, they were 1% high and 2% for 50 bond lengths, and 1% high and 13% for 53 coordination numbers. The index did no better than predicting no change. No formation energy or thermal conductivity was compared.", "properties": {"Young's modulus": {"bar": "missed, with an error in a change of 31%, against a bar of 22% and 143% for predicting no change", "least_change_taken_as_resolved": "37%"}, "dielectric constant κ": {"bar": "missed, with an error in a change of 23%, against a bar of 15% and 40% for predicting no change", "least_change_taken_as_resolved": "27%"}, "mean bond length": {"bar": "missed, with an error in a change of 2.7% among films, against a bar of 2% and 22% for predicting no change", "least_change_taken_as_resolved": "4%"}, "mean coordination number": {"bar": "missed, with an error in a change of 13% (15% among films), against a bar of 10% and 69% for predicting no change", "least_change_taken_as_resolved": "17%"}}, "failed": {"refractive index": "an error in a change of 76%, against a bar of 3.5% and 18% for predicting no change"}}, "atoms_in_the_cell": {"C": 25, "Si": 75}, "density_g_per_cm3": 2.384, "youngs_modulus_gpa": 140.962, "mean_coordination": 3.86, "mean_bond_length_angstrom": 2.152, "formation_energy_ev_per_atom": 0.275, "pressure_gpa": -4.634, "bulk_modulus_gpa": 75.848, "shear_modulus_gpa": 59.215, "hse06_gap_between_levels_at_gamma_ev": 0.26, "failures": ["It gave no response to a field. Its gap in r²SCAN is under 0.25 eV, which is too narrow for a finite field."], "structure_from_the_learned_potential": {"cubic_cell_side_angstrom": 11.879, "positions_angstrom": {"C": [[6.352, 9.521, 2.319], [4.536, 7.226, 3.488], [5.755, 5.035, 4.97], [7.96, 7.153, 0.658], [3.194, 9.742, 2.108], [4.561, 3.194, 9.115], [4.631, 3.345, 0.094], [7.212, 1.481, 4.489], [9.24, 5.11, 9.19], [4.603, 2.661, 6.174], [6.488, 5.071, 7.91], [4.478, 2.651, 3.0], [6.679, 1.131, 7.693], [2.878, 5.263, 1.696], [3.018, 4.816, 4.732], [4.77, 7.505, 0.543], [6.056, 5.157, 1.917], [0.534, 11.372, 7.846], [9.555, 9.602, 1.954], [1.568, 7.392, 3.636], [6.163, 5.565, 10.56], [7.675, 7.254, 3.791], [3.134, 5.707, 10.465], [1.841, 8.005, 0.477], [7.251, 2.837, 10.239]], "Si": [[0.392, 3.747, 11.261], [8.855, 11.386, 2.042], [2.743, 2.835, 8.832], [10.167, 4.222, 7.738], [11.484, 7.244, 3.695], [5.94, 6.688, 9.012], [5.757, 1.134, 3.211], [2.062, 8.43, 5.136], [8.329, 0.446, 7.704], [9.973, 4.422, 10.859], [9.183, 4.465, 5.528], [1.594, 4.949, 9.62], [6.456, 10.125, 4.149], [6.41, 2.611, 0.07], [4.926, 4.037, 7.512], [2.767, 2.173, 6.588], [6.855, 8.177, 5.362], [9.082, 5.555, 0.899], [3.096, 6.579, 0.309], [4.591, 4.467, 10.521], [9.275, 6.77, 4.836], [8.758, 8.152, 6.789], [9.546, 7.005, 9.093], [8.198, 11.689, 4.354], [11.52, 10.264, 6.628], [6.007, 1.809, 9.275], [7.108, 5.111, 6.197], [3.667, 7.176, 9.384], [0.45, 5.268, 7.242], [1.518, 3.861, 5.356], [0.056, 7.634, 0.031], [6.523, 11.295, 1.527], [11.666, 0.54, 9.162], [4.721, 8.542, 2.151], [1.566, 1.737, 10.536], [5.54, 0.454, 11.452], [9.946, 1.915, 8.524], [0.028, 7.026, 9.678], [3.571, 1.757, 0.148], [5.94, 1.332, 6.041], [9.196, 10.585, 6.361], [1.95, 10.546, 8.787], [11.276, 9.439, 2.944], [2.876, 9.648, 0.214], [9.006, 2.314, 10.645], [0.822, 2.839, 3.196], [10.47, 2.053, 2.718], [11.23, 6.089, 1.686], [10.226, 9.319, 0.15], [4.72, 8.688, 10.919], [1.735, 8.238, 8.615], [7.943, 8.366, 2.199], [7.533, 3.967, 1.826], [1.621, 8.638, 2.229], [1.099, 4.497, 1.534], [4.736, 11.517, 4.785], [4.471, 4.127, 1.726], [7.406, 4.582, 9.495], [6.71, 8.99, 9.54], [11.196, 11.343, 11.254], [2.063, 11.749, 6.702], [8.452, 8.158, 10.953], [4.426, 7.85, 5.284], [1.64, 11.272, 11.016], [2.935, 6.135, 3.369], [4.124, 5.669, 6.018], [9.98, 1.08, 0.642], [0.501, 7.78, 6.728], [6.254, 6.35, 0.414], [4.501, 3.635, 4.595], [2.871, 1.643, 2.468], [2.944, 11.238, 3.275], [1.117, 10.584, 4.728], [8.436, 2.861, 3.826], [6.101, 6.146, 3.499]]}}, "structure_relaxed_by_dft": {"cubic_cell_side_angstrom": 11.879, "positions_angstrom": {"C": [[6.335, 9.496, 2.309], [4.531, 7.213, 3.5], [5.76, 5.024, 4.985], [7.953, 7.141, 0.652], [3.197, 9.751, 2.101], [4.547, 3.199, 9.119], [4.631, 3.336, 0.093], [7.22, 1.491, 4.47], [9.258, 5.125, 9.208], [4.594, 2.664, 6.176], [6.508, 5.061, 7.909], [4.472, 2.642, 3.012], [6.695, 1.166, 7.672], [2.88, 5.262, 1.694], [3.028, 4.828, 4.736], [4.757, 7.491, 0.548], [6.054, 5.147, 1.919], [0.54, 11.386, 7.835], [9.532, 9.602, 1.943], [1.562, 7.378, 3.619], [6.163, 5.562, 10.561], [7.681, 7.256, 3.796], [3.135, 5.714, 10.463], [1.841, 8.018, 0.463], [7.27, 2.832, 10.259]], "Si": [[0.401, 3.766, 11.269], [8.78, 11.366, 1.968], [2.724, 2.812, 8.838], [10.162, 4.23, 7.74], [11.477, 7.245, 3.641], [5.939, 6.701, 9.012], [5.742, 1.114, 3.213], [2.057, 8.428, 5.124], [8.352, 0.502, 7.633], [9.981, 4.409, 10.878], [9.203, 4.47, 5.513], [1.54, 5.044, 9.64], [6.441, 10.135, 4.135], [6.42, 2.616, 0.088], [4.9, 4.047, 7.515], [2.757, 2.191, 6.59], [6.851, 8.212, 5.351], [9.073, 5.553, 0.891], [3.095, 6.572, 0.316], [4.587, 4.469, 10.524], [9.32, 6.789, 4.824], [8.786, 8.179, 6.79], [9.568, 7.032, 9.105], [8.222, 11.7, 4.28], [11.532, 10.288, 6.603], [6.014, 1.841, 9.271], [7.106, 4.966, 6.2], [3.68, 7.178, 9.363], [0.48, 5.239, 7.232], [1.531, 3.866, 5.338], [0.038, 7.664, 0.042], [6.468, 11.255, 1.489], [11.649, 0.52, 9.152], [4.71, 8.52, 2.16], [1.532, 1.746, 10.557], [5.511, 0.482, 11.468], [9.971, 1.944, 8.534], [0.046, 7.086, 9.691], [3.563, 1.749, 0.177], [5.921, 1.328, 6.005], [9.21, 10.607, 6.285], [2.022, 10.592, 8.768], [11.265, 9.439, 2.944], [2.896, 9.658, 0.2], [9.036, 2.298, 10.68], [0.791, 2.881, 3.218], [10.574, 1.718, 2.978], [11.229, 6.076, 1.651], [10.19, 9.323, 0.137], [4.73, 8.686, 10.916], [1.762, 8.284, 8.612], [7.941, 8.356, 2.194], [7.544, 3.958, 1.849], [1.618, 8.648, 2.22], [1.106, 4.497, 1.554], [4.706, 11.497, 4.807], [4.465, 4.127, 1.725], [7.412, 4.579, 9.52], [6.699, 9.005, 9.54], [11.165, 11.34, 11.266], [2.084, 11.774, 6.697], [8.431, 8.158, 10.938], [4.412, 7.862, 5.301], [1.601, 11.259, 11.018], [2.934, 6.126, 3.367], [4.136, 5.679, 6.027], [10.002, 1.084, 0.735], [0.506, 7.787, 6.724], [6.24, 6.344, 0.417], [4.492, 3.633, 4.595], [2.835, 1.672, 2.504], [2.941, 11.244, 3.268], [1.098, 10.562, 4.679], [8.505, 2.821, 3.803], [6.105, 6.138, 3.503]]}}, "run_times": ["melt and quenches on learned NEPs in LAMMPS, and an anneal on PET-MAD-S 1.6, 6 runs (100 atoms): 2,392 to 3,374 s each on 4 vCPUs (Intel Xeon).", "r²SCAN+rVV10 relaxation in VASP, 6 runs (100 atoms): 565 to 1,576 s each on 16 vCPUs (AMD EPYC, Intel Xeon).", "r²SCAN response to a field in VASP, with no result, 2 runs: 54 to 87 s each on 16 vCPUs (AMD EPYC, Intel Xeon).", "r²SCAN+rVV10 elastic constants in VASP, 6 runs (100 atoms): 819 to 1,291 s each on 16 vCPUs (AMD EPYC, Intel Xeon).", "HSE06 levels in VASP, 4 runs (100 atoms): 107 to 173 s each on 16 vCPUs (AMD EPYC, Intel Xeon).", "r²SCAN optical spectrum in VASP, 4 runs (100 atoms): 337 to 774 s each on 16 vCPUs (AMD EPYC).", "r²SCAN response to a field in VASP, 2 runs (100 atoms): 1,398 to 2,425 s each on 16 vCPUs (AMD EPYC).", "r²SCAN+rVV10 force constants in VASP, 2 runs (100 atoms): 644 to 675 s each on 16 vCPUs (AMD EPYC)."]}